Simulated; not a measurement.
{"formula": "Th3SnC", "space_group": "Cmcm", "property": "plasma frequency and Fermi velocity", "method": {"name": "r²SCAN", "program": "The DFT code and BoltzTraP2 26.3.1", "known_error": "In our tests on 28 metals, its plasma frequencies missed the measured ones by 13% in the median and were mostly too high, most of all in the magnets Fe and FeSn, at 1.7 and 2.6 times the measured."}, "notes": ["BoltzTraP2 interpolated the bands from 970 irreducible k-points. The sums over the Fermi surface are at 300 K, without spin–orbit coupling. The plasma frequency is Drude's, unscreened. All electrons are taken to have one mean free path λ, which isn't calculated. Correlations that make electrons heavier are left out."], "values": {"plasma_frequency_eV": 3.02, "rms_fermi_velocity_1e5_m_per_s": 3.57, "resistivity_times_mean_free_path_1e-16_ohm_m2": 20.6, "lowest_plasma_frequency_eV": 2.11, "highest_plasma_frequency_eV": 4.01, "resistivity_times_mean_free_path_along_best_axis_1e-16_ohm_m2": 12.7, "resistivity_times_mean_free_path_along_worst_axis_1e-16_ohm_m2": 38.7}, "structure": {"cell": {"a": 3.983, "b": 12.775, "c": 10.323}, "sites": [["Th", "4c", 0, 0.0454, 0.25], ["Th", "8f", 0, 0.3717, 0.0425], ["Sn", "4c", 0, 0.7517, 0.25], ["C", "4a", 0, 0, 0]], "relaxed_in": "r²SCAN", "starting_structure": "a calculated one from the Alexandria database"}, "ground_state": {"method": "r²SCAN", "program": "dft", "energy_above_hull_meV_per_atom": 30, "magnetic_order": "none"}, "notes_on_the_results": {"notes": ["The plasma frequency is 4.01 eV along a, 2.62 along b and 2.11 along c, with a root mean square of 3.02. On their own k-mesh, these sums have 0.72 states per eV and atom at the Fermi level.", "The resistivity times λ is 12.7 × 10⁻¹⁶ Ω m² along a, 24.4 along b and 38.7 along c, with a harmonic mean of 20.6."]}, "run_times": {"this_property": ["r²SCAN single point with band energies, 7 runs (10 atoms, 160 k-points): from 12 s (bands at 66 k-points) to 33 s (bands at 970 k-points) on 16 vCPUs (Intel Xeon), summing to 2.5 min.", "BoltzTraP2, band interpolation and Boltzmann transport, 4 runs (10 atoms, 9 bands): from 3 s (66 irreducible k-points) to 6 s (970 irreducible k-points) on 4 vCPUs (AMD EPYC), summing to 16 s.", "Together these used 42 vCPU-minutes."]}}